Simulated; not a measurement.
{"formula": "LaVAs3", "space_group": "Pbcm", "property": "magnetic ground state among collinear orders", "method": {"name": "r²SCAN", "program": "dft", "known_error": "On metals of V to Ni other than oxides and halides in our tests, it told rightly whether a magnet has a net moment or is an antiferromagnet in 82 of 96, made strong magnets' net moments 14% too large on average, and gave moments to 13 of 22 that have no magnetic order. Its competing phases and elements may have used any of our builds. Put on one zero, their energies agreed within 0.13 meV per atom in nine of ten, but about one magnetic run in fifty ended in another state."}, "notes": ["The moments are spins alone, and a site's is that within a sphere whose radius is about 0.4 of its atom's shortest bond.", "Plain r²SCAN's moments in the antiferromagnetic metals that we tested were about right where the measured ones are large, but 1 to 2 μB too high where those are about 2 μB or less. Plain r²SCAN also gives moments, small or large, to many metals that have no magnetic order."], "caution": "Some of these results are doubtful; see the notes after them.", "structure": {"cell": {"a": 12.844, "b": 5.754, "c": 5.682}, "sites": [["La", "4d", 0.1888, 0.0034, 0.25], ["V", "4c", 0.5789, 0.25, 0], ["As", "4c", 0.999, 0.25, 0], ["As", "4d", 0.2931, 0.5093, 0.25], ["As", "4d", 0.4289, 0.1092, 0.25]], "relaxed_in": "r²SCAN", "starting_structure": "a calculated one from the Alexandria database"}, "values": {"magnetic_order": "antiferromagnetic", "kind_of_order_is_decided_in_this_method": true, "net_moment_μB_per_formula_unit": 0.0, "site_moments_μB": {"V": [1.24, -1.24]}, "list_of_orders": [{"order": "spins opposed in none of the V–V pairs at 2.95 Å, half at 3.47 Å and half at 11.09 Å", "energy_meV_per_magnetic_atom": -4.1}, {"order": "spins opposed in half of the V–V pairs at 2.95 Å, all at 3.47 Å and all at 11.09 Å", "energy_meV_per_magnetic_atom": -2.5}, {"order": "spins opposed in half of the V–V pairs at 2.95 Å, all at 3.47 Å and none at 11.09 Å", "energy_meV_per_magnetic_atom": -2.0}, {"order": "parallel spins", "energy_meV_per_magnetic_atom": 0}, {"order": "spins opposed in all of the V–V pairs at 2.95 Å, half at 3.47 Å and half at 11.09 Å", "energy_meV_per_magnetic_atom": 10.0}, {"order": "the ground state's order (spins opposed in all of the V–V pairs at 2.95 Å, all at 3.47 Å and all at 11.09 Å)", "energy_meV_per_magnetic_atom": 12.1}]}, "ground_state": {"method": "r²SCAN", "program": "dft", "energy_above_hull_meV_per_atom": 70}, "notes_on_the_results": {"notes": ["By their coarse meshes of k-points, the list's energies can be several meV off.", "Spins are opposed in all of the V–V pairs at 2.84 Å and in all at 3.52 Å. The spins form alternating (011) layers, 2.0 Å apart.", "This is the lowest state found from 17 collinear starts. The list's distances and energies, per V, are from rougher runs with fewer k-points, on the structure relaxed from parallel spins. With the two compared states relaxed and with the full k-points, this state lies 43 meV per V below parallel spins. The order that is lowest in the list has no final run to set against this one, so the pattern of the opposed spins is in doubt. The list leaves out further states, from +0.6 up.", "This order ends lower than in the list, after a relaxation that strains the crystal by up to 3.7% and shifts atoms by up to 0.04 Å."]}}